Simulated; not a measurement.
{"formula": "Hf5Sn3Ge", "space_group": "P6_3/mcm", "property": "Mössbauer parameters", "of": {"nucleus": "119Sn"}, "method": {"name": "r²SCAN", "program": "dft", "known_error": "In our tests its isomer shifts missed 27 measured ones by 0.12 mm/s on average, and its splittings were typically a quarter off, and too large for tin(II)."}, "notes": ["The parameters are for atoms at rest. Velocities are for the γ ray of 23.87 keV. The splitting has the sign of eQVzz, for the excited level's tabulated quadrupole moment Q of −132 mb (Stone, IAEA, INDC(NDS)-0833, 2021).", "The isomer shift is against CaSnO₃ or SnO₂, from the density at the nucleus by a straight line that is fitted to the measured shifts of 27 sites. How well it ranks similar crystals hasn't been tested.", "Spin–orbit coupling is left out, which can move the gradients at and beside Hf and Sn. In our tests it moved some heavy elements' by next to nothing, and Bi's in Bi₂Se₃ by over half.", "Where the asymmetry is near 1, the signs and Vzz's axis say little."], "values": {"sites": {"Sn": {"isomer_shift_mm_per_s": 1.62, "quadrupole_splitting_mm_per_s": 0.77, "Vzz_1e21_V_per_m2": -8.31, "asymmetry": 0.89, "Vzz_axis": "at right angles to c"}}}, "structure": {"cell": {"a": 8.602, "c": 5.813}, "sites": [["Hf", "4d", "1/3", "2/3", 0], ["Hf", "6g", 0.264, 0, 0.25], ["Sn", "6g", 0.6063, 0, 0.25], ["Ge", "2b", 0, 0, 0]], "relaxed_in": "r²SCAN", "starting_structure": "a guess, made by putting other elements into another crystal's structure, and relaxing or resizing it with learned potentials"}, "ground_state": {"method": "r²SCAN", "program": "dft", "energy_above_hull_meV_per_atom": 0, "magnetic_order": "none"}, "notes_on_the_results": {"notes": ["By Löwdin's projections, Sn's valence shell holds 1.27 s and 3.05 p electrons, of which the p orbital along the axis of Vzz holds 1.09 electrons, and the two across it 0.98 each on average. These counts move charge from anions to cations, so they compare only between sites with like neighbours, and to about 0.03 electron. In our tests an imbalance of under 0.2 electron followed the gradient poorly. In a few test crystals an s electron was worth about +3.6 mm/s of shift, and a p electron −0.4."]}, "run_times": {"this_property": ["r²SCAN single point with electric field gradients, 2 runs (18 atoms): 30 s (324 k-points) and 46 s (704 k-points) on 16 vCPUs (Intel Xeon).", "r²SCAN single point (18 atoms, 324 k-points): 56 s on 16 vCPUs (Intel Xeon).", "Together these used 35 vCPU-minutes."]}}